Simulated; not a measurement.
{"property": "capture of carriers at a defect's level", "host": "monoclinic HfO₂", "formula": "HfO2", "space_group": "P2_1/c", "defect": "Sr on a site of Hf next to an interstitial Li", "symbol": "Sr_Hf–Li_i", "level": "(0/-1)", "series": ["Capture at the levels of Sr_Hf–Li_i in monoclinic HfO₂", "Capture at the (0/-1) level of Sr_Hf in monoclinic HfO₂, alone and with a neighbouring defect", "Capture at the (0/-1) level of Li_i in monoclinic HfO₂, alone and with a neighbouring defect"], "method": "Every value is calculated by DFT, and not measured, in our plane-wave PAW DFT code. Each is under its method's name: the screened hybrid HSE06; DD-r²SCAN, which is r²SCAN with a share of 1/ε∞ = 0.22 of unscreened exact exchange; the middle-range hybrid HISS; or plain r²SCAN, whose gap is too narrow. The cell has 144 sites, on r²SCAN's lattice, with one mean-value k-point and smooth cutoffs centred on 510 eV (HSE06 and HISS) and 540 eV (DD-r²SCAN and r²SCAN). Each charge's start came from a search of many sites, shapes and spins in r²SCAN and HSE06, on an earlier build. HSE06 relaxed those starts. To find two states that a downhill path joins, one charge's structure is then given the other charge and relaxed. Each method relaxed both states at those spins, and followed each along the line through the minima, with closed shells kept unpolarised. Lower electronic states were searched for at both minima's structures, and not at the other points. The points take a looser SCF tolerance than the default, which moved a test's energy by under 0.2 meV. Where the carrier leaves its orbital on the defect, the difference of the two curves is extended as a straight line. Levels have Kumagai and Oba's correction (Phys. Rev. B 89, 195205), and count from that method's own band edges. The ions beyond the cell are added, as a second vibration that a point charge displaces, to the relaxation energies, Huang–Rhys factors, light, barriers and cross-sections. Cross-sections follow Alkauskas, Yan and Van de Walle (Phys. Rev. B 90, 075202), on each method's anharmonic curves. All take HSE06's electron–phonon coupling with the bands within 26 meV of the edge, uncorrected for the cell's charge, and a point charge's Sommerfeld factor at HSE06's harmonic mean mass. That analysis is by our own code. There is no spin–orbit coupling, dispersion term, vibrational entropy or narrowing of the gap by vibrations.", "lab_check": {"result": "This kind missed most of the marks that were set before it was compared with measurements. Only its levels passed. The figures are HSE06's, mostly for Si, Ge and GaN, and no gate oxide or silicon nitride was checked.", "levels": "Passed in HSE06 and DD-r²SCAN, and missed in the other two. 55 of 57 were found, and missed by 0.13 eV on average (10% of the gap), and by up to 0.67. DD-r²SCAN's missed by 0.13, HISS's by 0.18 and r²SCAN's by 0.28. Differences within a host missed by 0.14 eV, which is 90% of their mean size, though those over 0.2 eV had the right sign in 93% of pairs. The only three in oxides (Ga₂O₃ and ZnO) were all about 0.4 eV too shallow (34 to 71% of their depth). HSE06's gaps of GaN and AlN are 8% too narrow, and the other hybrids' 5 to 16% too wide. Oxides' gaps may be further off.", "relaxation_energies": "Missed. 20 were too large by 0.17 eV on average (53% of the measured mean), as an offset and not a factor, and the other hybrids' were larger still. In GaN about 0.07 eV of that comes from how the measured ones are defined. Changes within a host were good to 28%, and those over 0.1 eV had the right sign in 96% of pairs. Ten phonon energies were 37% too low, largely as they leave out the ions beyond the cell.", "light": "Missed. All 16 energies were too low, by 0.45 eV on average (17%; DD-r²SCAN's missed by 12% and HISS's by 11%) and by up to 1.3 in ZnO, though changes over 0.2 eV within a host all had the right sign. Ten widths in GaN were within 11% on average, but their order was unreliable.", "cross_sections": "Missed badly. 30 of 44 got a value. The 16 that release under three times their relaxation energy were off by a median factor of 10, and by up to 10⁵. The other 14 were off by a median factor of about 6,000, and by up to 10¹⁰ or more, nearly all too low, as were all 7 at attractive centres.", "barriers": "Missed. The cross-sections' own had a value for only 11, which missed by 0.02 eV on average, or as much as their size. Of the 16 classical barriers on the curves, 8 were under 0.1 eV, and the rest were 0.12 to 2.3 eV. So a high barrier or a small cross-section here doesn't show that the real capture is slow."}, "known_error": "A random sample, of 69 levels of 25 defects, was repeated in HSE06 in a cell about twice as large, at one k-point. In gaps over 2 eV the levels moved by 0.3% of the gap on average, the relaxation energies by 1.5% of their mean and the barriers by 5% of theirs. In narrower gaps those were 1.3%, 7% and 27%, the last mostly in a few cases. Cross-sections typically moved under twofold, but at worst by over 10⁵ (in Ge). By the later, fuller set of those repeats, about one in nine distances between the minima, and one in seven Huang–Rhys factors, moved by 10% or more. Searching 26 crossings in all coordinates changed their barriers by about 20% of their mean, and lowered 5 by over 0.1 eV. In a small cell, VASP's HSE06 repeated 172 sums of the two relaxation energies to 0.3% of their mean in the wider gaps, and to 0.5% in the narrower. In one more it ended in another electronic state, and was 55% higher. A barrier that rests on an extended curve is rough. Searching 61 defects again, with three times the random moves, found a lower state at 7 of their 183 stable charges (4%).", "definitions": "Q is the mass-weighted distance along the straight line from the higher charge's minimum (x = 0) to the lower's (x = 1). A charge's relaxation energy is its energy at the other's structure above its own minimum. Its phonon energy is from the cell's curvature along Q about that minimum, and its Huang–Rhys factor counts the phonons in its relaxation. A barrier on the curves is the least classical energy at which the two states meet, with the carrier at its band's edge. Tunnelling or a crossing off the line can make a real activation energy far lower, and a repulsive centre's field adds to it. Marcus's is (released − λ)²/4λ, for the mean relaxation energy λ, where the two are within twofold. A capture is inverted if it releases more than the final charge's relaxation energy. Light's energies are vertical ones, between the level and that band's edge. They're given where they lie in the gap and both charges keep the carrier on the defect, and don't show that it glows. A width is at half height, for a Gaussian. It takes one vibration along the line for all those in the cell, and so is narrower than they would give wherever soft and stiff ones both take part. A cross-section is for direct capture by many phonons alone, into one final structure, and is the coefficient over √(3kT/m), with the density-of-states mass. It leaves out capture through excited or hydrogen-like states, other vibrations, Auger capture and light, so a real one can be far larger. The carrier is taken to be in its band, though many oxides trap holes by themselves. A host's atom between the sites, with an empty site beside it, has sometimes just swung aside by about 1 Å, with its bonds whole. A small v is a vacancy.", "notes_with_values_in_HSE06_unless_they_name_another_method": ["In this host HSE06 traps a hole with no defect, about 0.11 eV from its band's edge. So a defect binds one only by as much as its level is deeper than that.", "Some of these results are doubtful; see the notes after them."], "band_gap_eV": {"HSE06": 5.72, "DD-r²SCAN": 6.58, "HISS": 6.58, "r²SCAN": 4.59}, "level_above_valence_band_eV": {"HSE06": 0.98, "DD-r²SCAN": 1.43, "HISS": 1.41, "r²SCAN": 0.33}, "distance_between_the_minima_u½Å": {"HSE06": 4.48, "DD-r²SCAN": 4.6, "HISS": 4.51, "r²SCAN": 4.58}, "longest_move_of_an_atom_Å": {"HSE06": 0.32, "DD-r²SCAN": 0.34, "HISS": 0.35, "r²SCAN": 0.29}, "part_of_each_relaxation_energy_from_ions_beyond_the_cell_eV": 0.28, "states": [{"charge": 0, "net_spin_μB": 1, "structure_in_HSE06": "One Sr lies on a 7-fold site of Hf, with 7 O at 2.26 to 2.51 Å. One Li lies between the sites, with 4 O at 1.82 to 2.01 Å and 3 Hf at 2.57 to 2.76 Å. Those two atoms are 3.75 Å apart.", "relaxation_is_a_rough_one_from_an_extended_curve_in": "HSE06, DD-r²SCAN and r²SCAN", "relaxation_energy_eV": {"HSE06": 1.31, "DD-r²SCAN": 1.42, "HISS": 1.47, "r²SCAN": 1.01}, "phonon_energy_meV": {"HSE06": 23, "DD-r²SCAN": 23, "HISS": 24, "r²SCAN": 19}, "Huang_Rhys_factor": {"HSE06": 49.0, "DD-r²SCAN": 53.0, "HISS": 53.0, "r²SCAN": 42.0}}, {"charge": -1, "net_spin_μB": 0, "structure_in_HSE06": "One Sr lies on a 7-fold site of Hf, with 7 O at 2.27 to 2.48 Å. One Li lies between the sites, with 4 O at 1.80 to 2.01 Å and 4 Hf at 2.49 to 2.82 Å. Those two atoms are 3.78 Å apart.", "relaxation_energy_eV": {"HSE06": 1.66, "DD-r²SCAN": 1.7, "HISS": 1.8, "r²SCAN": 1.44}, "phonon_energy_meV": {"HSE06": 24, "DD-r²SCAN": 24, "HISS": 25, "r²SCAN": 22}, "Huang_Rhys_factor": {"HSE06": 60.0, "DD-r²SCAN": 62.0, "HISS": 63.0, "r²SCAN": 55.0}}], "electron_capture": {"reaction": "Sr_Hf–Li_i(0) + e⁻ → Sr_Hf–Li_i(-1)", "centre": "neutral", "energy_released_eV": {"HSE06": 4.74, "DD-r²SCAN": 5.15, "HISS": 5.16, "r²SCAN": 4.25}, "Marcus's_barrier_eV": {"HSE06": 1.78, "DD-r²SCAN": 2.07, "HISS": 1.91, "r²SCAN": 1.86}, "emitted_light_eV": {"HSE06": 3.08, "DD-r²SCAN": 3.45, "HISS": 3.37, "r²SCAN": 2.81}, "its_width_at_0_K_eV": {"HSE06": 0.57, "DD-r²SCAN": 0.57, "HISS": 0.59, "r²SCAN": 0.53}, "direct_multiphonon_cross_section_at_300_K_cm²": {"HSE06": "under 1e-24", "DD-r²SCAN": "under 1e-24", "HISS": "under 1e-24", "r²SCAN": "under 1e-24"}, "in_HSE06": {"coupling_eV_per_u½Å": 0.039, "coupling_taken_at": "Sr_Hf–Li_i(0)", "Sommerfeld_factor_at_300_K": 1.0}}, "hole_capture": {"reaction": "Sr_Hf–Li_i(-1) + h⁺ → Sr_Hf–Li_i(0)", "centre": "attractive", "energy_released_eV": {"HSE06": 0.98, "DD-r²SCAN": 1.43, "HISS": 1.41, "r²SCAN": 0.33}, "barrier_rests_on_an_extended_curve_in": "HSE06, DD-r²SCAN and r²SCAN", "barrier_on_the_curves_eV": {"HSE06": 0.03, "DD-r²SCAN": 0.0, "HISS": 0.0}, "Marcus's_barrier_eV": {"HSE06": 0.04, "DD-r²SCAN": 0.0, "HISS": 0.01, "r²SCAN": 0.16}, "absorbed_light_that_frees_the_carrier_eV": {"HSE06": 2.64, "DD-r²SCAN": 3.13, "HISS": 3.21, "r²SCAN": 1.77}, "doubts_on_the_cross_section": "A value over 1.4e-14 cm² passes what s-wave scattering allows at 300 K, so it only shows that the capture is very fast.", "direct_multiphonon_cross_section_at_300_K_cm²": {"HSE06": 2.4e-14, "DD-r²SCAN": 6.7e-14, "HISS": 6.6e-14, "r²SCAN": 4.7e-16}, "its_range_among_the_hybrids_in_decades": 0.4, "in_HSE06": {"coupling_eV_per_u½Å": 0.0077, "coupling_taken_at": "Sr_Hf–Li_i(0)", "Sommerfeld_factor_at_300_K": 15.0, "coefficient_at_300_K_cm³_per_s": 1.6e-07, "cross_section_cm²": {"150 K": 4.3e-14, "450 K": 1.7e-14}, "its_activation_energy_near_300_K_eV": -0.02}}, "agreement_between_methods": {"the_level_lies": {"in the gap's lower half": "HSE06, DD-r²SCAN, HISS and r²SCAN"}, "the_lower_barrier_on_the_curves_is": {"the hole's": "HSE06, DD-r²SCAN, HISS and r²SCAN"}, "the_electron's_capture_is": {"inverted": "HSE06, DD-r²SCAN, HISS and r²SCAN"}, "the_hole's_capture_is": {"not inverted": "HSE06, HISS and r²SCAN", "inverted": "DD-r²SCAN"}, "range_of_λ_among_the_hybrids_as_percent_of_its_mean": 9}, "atoms_in_HSE06": {"orbital_that_takes_the_carrier": "By Löwdin's projections at x = 0.5 and one k-point, which can make like atoms differ, it has 43% on O13 (mostly p) and 38% on O4 (mostly p), and 5% on the half of the atoms that is furthest from the defect.", "bonds_and_near_distances_that_change_most_Å_from_0_to_-1": ["O4–O13 2.11 → 2.44", "Hf1–O13 2.696 → 2.400", "O4–Sr1 2.457 → 2.313", "O14–Hf1 2.051 → 2.161", "Hf1–O9 2.036 → 2.124", "Hf2–O15 2.059 → 2.146", "Hf1–Li1 2.574 → 2.488"], "columns": "atom | place at x = 0, in Å from the defect's middle | move to x = 1, in Å | moments at x = 0 and 1, in μB | Bader charges likewise", "nearest_atoms": ["O1 | 0.24 -0.37 2.12 | -0.01 -0.02 0.02 | 0.00 0.00 | -1.42 -1.41", "O2 | -0.25 -2.85 1.10 | -0.02 -0.02 0.01 | 0.00 0.00 | -1.42 -1.42", "O4 | 1.19 0.24 -0.24 | -0.32 -0.04 -0.02 | 0.40 0.00 | -1.15 -1.39", "O5 | 0.20 3.29 -1.54 | -0.01 0.00 -0.01 | 0.00 0.00 | -1.34 -1.34", "O6 | -1.80 -0.03 -2.34 | -0.01 0.00 0.00 | 0.00 0.00 | -1.40 -1.40", "O7 | -0.22 2.26 1.35 | 0.01 0.01 -0.01 | 0.00 0.00 | -1.34 -1.35", "O8 | -2.24 -0.10 0.49 | -0.03 0.00 0.02 | 0.00 0.00 | -1.39 -1.39", "O9 | 0.14 -2.05 -1.50 | 0.05 -0.06 -0.02 | 0.01 0.00 | -1.39 -1.39", "O10 | -2.68 2.78 0.32 | -0.04 0.02 0.01 | 0.00 0.00 | -1.40 -1.40", "O11 | -2.22 2.71 -2.51 | -0.03 0.02 -0.02 | 0.00 0.00 | -1.40 -1.40", "O12 | 2.07 -2.52 2.77 | 0.01 0.00 0.01 | 0.00 0.00 | -1.42 -1.43", "Hf1 | 1.96 -1.13 -1.51 | 0.03 0.14 0.16 | 0.00 0.00 | 2.72 2.71", "O13 | 3.14 0.16 0.53 | 0.06 -0.10 -0.11 | 0.51 0.00 | -1.07 -1.41", "Hf2 | 1.46 1.27 1.57 | 0.00 -0.07 -0.13 | 0.00 0.00 | 2.74 2.75", "O14 | 3.02 -2.59 -2.48 | -0.02 0.04 0.03 | 0.00 0.00 | -1.41 -1.41", "O15 | 2.14 2.69 2.89 | -0.01 -0.03 -0.04 | 0.00 0.00 | -1.41 -1.41"]}, "curves_in_HSE06": {"columns": "x | Q in u½Å | the cell's energy in eV above its own minimum, of Sr_Hf–Li_i(0) | of Sr_Hf–Li_i(-1). Brackets mark a point that the curve leaves out, as one charge's electrons are changing their state there or before it, and a dash one that wasn't obtained.", "points": ["-1.34 | -6.02 | 2.608 | (7.781)", "-1.01 | -4.51 | 1.413 | 5.731", "-0.68 | -3.03 | 0.616 | 3.964", "-0.35 | -1.56 | 0.157 | 2.530", "0.00 | 0.00 | 0.000 | 1.377", "0.25 | 1.12 | 0.073 | 0.772", "0.50 | 2.24 | 0.280 | 0.344", "0.75 | 3.36 | 0.593 | 0.087", "1.00 | 4.48 | (0.829) | 0.000", "1.32 | 5.91 | (0.968) | 0.146", "1.64 | 7.36 | (1.417) | 0.612", "1.96 | 8.78 | (2.199) | 1.415", "2.28 | 10.23 | (3.378) | 2.617"]}, "host_crystal": {"primitive_cell_Å": ["5.1136 0.0000 -0.0068", "0.0000 5.1816 0.0000", "-0.8647 0.0000 5.2237"], "supercell_matrix": [[-1, 2, -1], [1, 2, 1], [2, -1, -1]], "nearest_image_Å": 12.4, "means_over_directions_in_r²SCAN": {"optical_permittivity": 4.55, "static_permittivity": 17.6, "mean_longitudinal_optical_phonon_meV": 83}, "masses_of_one_band_and_valley_in_HSE06": {"electron": {"density_of_states": 1.6, "harmonic_mean": 1.3}, "hole": {"density_of_states": 3.1, "harmonic_mean": 2.7}}}, "notes_on_the_results": {"notes_with_values_in_HSE06_unless_they_name_another_method": ["Sr_Hf–Li_i(0) is never the lowest charge (a negative U), by at least 0.19 eV: +1 and -1 are equal at 1.13 eV from the valence band's edge.", "This Sr_Hf–Li_i(-1) lies 0.03 eV above the lowest that was found at that charge. The level between the two charges' lowest states is at 0.95 eV from the valence band's edge."]}, "run_times": ["HSE06 relaxation and search for lower electronic states in our DFT code, 3 runs (145 atoms): 31 to 36 s each on one H100.", "HSE06 in our DFT code: both charges' relaxations, the points of both curves, and the searches for lower electronic states (145 atoms): 268 s on one H100.", "HSE06 relaxation of the perfect supercell, and band edges in the primitive cell, in our DFT code (144 atoms): 19 s on one H200.", "HSE06 electron–phonon couplings with the band edges in our DFT code (145 atoms): 118 s on one H100.", "DD-r²SCAN in our DFT code: both charges' relaxations, the points of both curves, and the searches for lower electronic states (145 atoms): 327 s on one H100.", "DD-r²SCAN relaxation of the perfect supercell, and band edges in the primitive cell, in our DFT code (144 atoms): 17 s on one H200.", "HISS in our DFT code: both charges' relaxations, the points of both curves, and the searches for lower electronic states (145 atoms): 283 s on one H100.", "HISS relaxation of the perfect supercell, and band edges in the primitive cell, in our DFT code (144 atoms): 49 s on one H200.", "r²SCAN in our DFT code: both charges' relaxations, the points of both curves, and the searches for lower electronic states (145 atoms): 1,508 s on 32 vCPUs (AMD EPYC 9755).", "r²SCAN relaxation of the perfect supercell, and band edges in the primitive cell, in our DFT code (144 atoms): 20 s on 32 vCPUs (AMD EPYC)."]}